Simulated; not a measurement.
{"material": "amorphous SiO₂/largely crystalline HfO₂ with an oxide layer of 75% B and 25% Tm", "family": "dipole layers between amorphous silica and largely crystalline hafnia", "design": {"dopant": "Tm", "codopant": "B", "share": 75}, "added_cations_1e14_per_cm2": {"B": 5.44, "Tm": 1.81}, "method": "Learned potentials made this structure. NEP89 quenched the two films, and PET-MAD relaxed them, and then, with every mass set to 25 u, melted the middle of the stack at 5000 K, held it at 3200 K for 4.5 ps, cooled it to 1400 K in 9 ps and then to 100 K, and relaxed it. r²SCAN in our DFT code at 500 eV (PAW, Γ point, dipole correction) then relaxed it for up to 12 steps, towards 0.12 eV/Å. Atoms tagged 0 stayed where the potentials put them, and those tagged 2 moved as one body. The undoped stacks' and crystalline oxides' values were calculated beforehand in our DFT code, with the same PAW files. A threshold shift is the vacuum step of a blank, which is the same stack with a layer of HfO₂, less this stack's. The learned potential is poor for open 4f shells, so it melted Lu in place of Tm, and only the DFT relaxation tells the two apart. There Tm is trivalent, with its 4f electrons held in the core, so their levels are left out of the gap.", "check_against_measurements": "This method missed its check: for six elements, differences between mean shifts were 0.32 V off, where 0.25 was allowed and predicting no change gives 0.44. That supports a large change's direction, and not its size. The other quantities are unchecked. No measured shift was compared for B. No measured shift was compared for Tm.", "limits": "There is no silicon channel, gate metal or fixed charge, and the layer was put at the interface by hand. The potentials have no explicit long-range electrostatics. PET-MAD's energies favour large dipoles more than r²SCAN's do, so it probably exaggerates differences between layers. The slab's free faces can set its gap. The melt's height is fixed by an assumed volume for each oxide, which the added thickness mostly repeats.", "note": "This is one small glass. Its step scatters from glass to glass by 0.6 to 1.2 V, depending on the layer, so only the mean of many is a prediction. A state's shares are as our DFT code divides it among the atoms, and another division would give other shares.", "caution": "Some of these results are doubtful; see the notes after them.", "zero_of_the_shifts": "The blank only adds HfO₂ to HfO₂, which should shift nothing, yet its vacuum step lies 0.26 ± 0.05 V from that of the stack with no layer, for an unknown cause. So the zero of these shifts is unsure by about that much, and those from the blank were mostly more negative than the measured ones. This layer's mean shift is negative from the blank and positive from the stack with no layer, so the calculation doesn't show which way it moves a threshold.", "threshold_shift_of_all_cells_V": {"mean": -0.228, "standard_error": 0.086, "cells": 127, "mean_from_the_stack_with_no_layer": 0.036}, "r2SCAN": {"vacuum_step_hafnia_less_silica_eV": -1.752, "slab_gap_eV": 3.81, "highest_filled_state_shares": {"Si": 0.0, "O": 0.94, "Hf": 0.0, "B": 0.03, "Tm": 0.03}, "lowest_empty_state_shares": {"Si": 0.0, "O": 0.43, "Hf": 0.56, "B": 0.0, "Tm": 0.0}, "threshold_shift_V": 0.151, "largest_force_left_eV_per_angstrom": 0.167, "dopants": {"B": {"effective_coordination_number": 2.93, "oxygen_bond_angstrom": 1.373, "share_of_its_oxygens_on_Si": 0.12, "share_of_its_oxygens_on_Hf": 0.62}, "Tm": {"effective_coordination_number": 4.59, "oxygen_bond_angstrom": 2.182, "share_of_its_oxygens_on_Si": 0.36, "share_of_its_oxygens_on_Hf": 0.55}}, "Si_O_Si_bridges": 42, "oxygens_on_one_Si": 12, "O_O_bonds": 0}, "structure_from_the_learned_potentials": {"cell_angstrom": [10.5, 10.5, 29.0], "elements": "Si Si Si Si O Si O O O O O O O O Si O Si O O O O Si Si O Si O Si Si O Si O Si O O Si O O Si Si O Si O O O Si O Si O O O O O O O O Si O O O Si O O O O O O Si O O O Si O O O O Hf Hf Hf O O Hf O Hf O Hf O O Hf O O Hf Hf O O Hf Hf O O Hf Hf O O O O Hf O O Hf O Hf O O Hf O O O O O O O Hf O O O O Hf Hf O O O O O Hf Hf O O O O O O O O Hf Hf O O B O O Tm O O O O O O B B B O O B Tm B", "tags": "10110101010010101001100110010000001010010001110011011111001011010101111012222222211112211112212111111122111221212121221211121121221112221212222211111111111111111111", "positions_angstrom": [[3.759, 6.038, 14.288], [0.029, 0.477, 6.359], [4.286, 1.25, 11.083], [1.408, 1.066, 10.013], [0.359, 4.674, 5.72], [9.368, 2.46, 11.113], [9.82, 3.483, 7.742], [8.911, 1.055, 11.746], [0.684, 6.24, 7.93], [7.032, 9.888, 12.409], [0.181, 1.954, 5.708], [3.672, 9.9, 8.011], [10.293, 7.385, 10.282], [10.15, 7.222, 5.731], [4.458, 3.87, 9.638], [7.643, 7.976, 5.809], [10.327, 6.096, 9.306], [6.54, 6.491, 7.607], [8.519, 3.264, 5.439], [4.982, 0.094, 10.152], [1.382, 8.17, 12.295], [5.299, 6.483, 8.619], [2.772, 0.63, 7.41], [0.04, 2.724, 14.786], [8.43, 10.026, 11.574], [7.267, 3.893, 7.661], [9.726, 9.904, 8.88], [7.446, 2.102, 16.98], [4.418, 3.445, 8.11], [9.18, 8.419, 6.236], [9.658, 9.838, 5.56], [4.358, 3.107, 6.54], [4.987, 6.878, 5.528], [2.139, 1.494, 8.638], [1.898, 4.804, 10.933], [1.559, 10.446, 6.568], [4.844, 4.756, 14.147], [0.732, 6.16, 6.3], [6.57, 6.749, 6.019], [5.254, 8.023, 9.168], [3.713, 6.039, 6.191], [9.44, 8.628, 7.854], [3.912, 6.239, 7.795], [5.01, 2.661, 10.561], [4.284, 9.291, 9.474], [1.714, 4.242, 12.428], [8.556, 4.02, 8.616], [9.779, 0.637, 7.804], [2.556, 6.28, 10.867], [10.137, 6.266, 12.741], [2.232, 6.563, 5.798], [0.36, 2.172, 10.52], [5.311, 5.281, 9.736], [9.377, 8.87, 12.22], [8.428, 3.06, 9.915], [10.381, 7.63, 11.924], [7.074, 5.351, 5.368], [8.817, 5.601, 8.939], [6.513, 0.754, 17.466], [9.993, 3.36, 6.131], [0.486, 4.883, 10.154], [2.666, 1.007, 11.016], [3.708, 4.437, 5.843], [0.613, 10.137, 9.742], [3.584, 1.677, 6.451], [9.978, 5.445, 15.326], [7.146, 3.866, 6.037], [2.265, 5.575, 14.829], [3.366, 8.704, 10.706], [8.48, 9.839, 9.934], [2.787, 7.604, 11.746], [5.812, 2.971, 5.806], [8.837, 1.877, 16.253], [0.716, 6.731, 23.579], [7.719, 6.731, 23.572], [4.218, 0.112, 22.101], [5.968, 2.777, 23.202], [7.718, 0.114, 22.103], [5.968, 4.247, 21.809], [9.47, 6.776, 21.616], [9.467, 2.776, 23.208], [7.078, 1.348, 13.829], [1.99, 7.419, 19.594], [4.032, 3.436, 16.694], [1.167, 5.998, 16.434], [5.969, 6.775, 21.616], [9.469, 4.248, 21.818], [0.061, 4.397, 13.507], [4.498, 6.668, 15.628], [5.464, 5.405, 17.936], [5.845, 5.039, 16.051], [7.719, 5.362, 22.099], [7.714, 3.924, 23.629], [2.678, 6.471, 17.957], [0.718, 5.364, 22.104], [9.412, 6.572, 19.459], [4.169, 5.834, 20.009], [0.215, 8.072, 18.941], [10.352, 9.351, 16.829], [2.613, 0.796, 19.288], [2.918, 3.936, 10.074], [10.377, 2.947, 18.696], [2.465, 1.528, 21.619], [2.467, 9.5, 21.818], [9.423, 1.412, 19.494], [4.836, 3.13, 19.388], [2.683, 9.172, 18.804], [0.716, 0.114, 22.105], [5.97, 1.524, 21.619], [6.073, 6.652, 19.455], [2.464, 6.778, 21.621], [4.577, 1.294, 12.635], [4.218, 5.363, 22.1], [7.677, 5.487, 19.951], [4.22, 6.729, 23.574], [9.331, 3.535, 12.303], [9.467, 9.499, 21.813], [4.219, 3.922, 23.627], [5.645, 8.273, 18.183], [5.969, 9.496, 21.812], [5.984, 1.605, 19.516], [7.847, 7.934, 19.392], [8.525, 8.706, 16.575], [0.717, 1.482, 23.579], [7.599, 0.303, 19.989], [7.453, 9.402, 18.081], [2.468, 2.776, 23.205], [0.72, 0.473, 19.965], [7.716, 9.173, 23.629], [0.715, 9.174, 23.63], [9.582, 5.998, 17.482], [0.726, 5.745, 20.001], [3.606, 4.407, 18.527], [2.467, 8.027, 23.206], [4.219, 9.171, 23.628], [0.718, 3.924, 23.632], [5.648, 10.031, 14.36], [7.718, 1.482, 23.578], [3.263, 1.276, 17.462], [4.217, 1.48, 23.574], [2.468, 4.249, 21.816], [9.467, 1.527, 21.622], [5.968, 8.025, 23.202], [9.467, 8.025, 23.202], [3.701, 9.722, 15.636], [7.671, 5.747, 15.996], [6.603, 0.128, 13.507], [4.421, 0.351, 19.976], [9.319, 10.427, 18.214], [5.489, 2.609, 13.845], [7.705, 2.545, 18.569], [3.681, 7.07, 13.041], [1.524, 4.303, 17.571], [2.203, 2.926, 19.244], [0.146, 0.478, 15.766], [4.453, 1.462, 15.389], [8.989, 5.718, 16.254], [3.874, 2.059, 16.54], [1.122, 3.388, 18.508], [6.581, 3.142, 16.069], [1.222, 7.969, 16.3], [10.045, 1.72, 15.537], [3.771, 8.289, 17.028], [4.602, 0.011, 15.095]]}, "structure_after_r2SCAN": {"cell_angstrom": [10.5, 10.5, 29.0], "elements": "Si Si Si Si O Si O O O O O O O O Si O Si O O O O Si Si O Si O Si Si O Si O Si O O Si O O Si Si O Si O O O Si O Si O O O O O O O O Si O O O Si O O O O O O Si O O O Si O O O O Hf Hf Hf O O Hf O Hf O Hf O O Hf O O Hf Hf O O Hf Hf O O Hf Hf O O O O Hf O O Hf O Hf O O Hf O O O O O O O Hf O O O O Hf Hf O O O O O Hf Hf O O O O O O O O Hf Hf O O B O O Tm O O O O O O B B B O O B Tm B", "tags": "10110101010010101001100110010000001010010001110011011111001011010101111012222222211112211112212111111122111221212121221211121121221112221212222211111111111111111111", "positions_angstrom": [[4.066, 6.568, 14.057], [0.029, 0.477, 6.359], [4.232, 1.232, 11.122], [1.386, 1.12, 10.007], [0.359, 4.674, 5.72], [9.471, 2.578, 11.11], [9.82, 3.483, 7.742], [9.19, 1.123, 11.727], [0.684, 6.24, 7.93], [7.126, 10.269, 12.404], [0.181, 1.954, 5.708], [3.672, 9.9, 8.011], [10.266, 7.518, 10.183], [10.15, 7.222, 5.731], [4.428, 3.91, 9.621], [7.643, 7.976, 5.809], [10.302, 6.164, 9.285], [6.54, 6.491, 7.607], [8.519, 3.264, 5.439], [4.976, 0.156, 10.141], [1.358, 8.25, 12.231], [5.299, 6.483, 8.619], [2.772, 0.63, 7.41], [0.369, 3.24, 14.821], [8.496, 10.188, 11.537], [7.267, 3.893, 7.661], [9.726, 9.904, 8.88], [7.8, 2.733, 16.71], [4.418, 3.445, 8.11], [9.18, 8.419, 6.236], [9.658, 9.838, 5.56], [4.358, 3.107, 6.54], [4.987, 6.878, 5.528], [2.139, 1.494, 8.638], [1.935, 4.961, 10.889], [1.559, 10.446, 6.568], [5.125, 5.299, 13.863], [0.732, 6.16, 6.3], [6.57, 6.749, 6.019], [5.235, 8.022, 9.208], [3.713, 6.039, 6.191], [9.44, 8.628, 7.854], [3.912, 6.239, 7.795], [4.925, 2.761, 10.697], [4.298, 9.34, 9.428], [1.832, 4.46, 12.412], [8.556, 4.02, 8.616], [9.779, 0.637, 7.804], [2.618, 6.419, 10.796], [10.04, 6.413, 12.6], [2.232, 6.563, 5.798], [0.426, 2.336, 10.42], [5.332, 5.28, 9.741], [9.351, 8.976, 12.179], [8.431, 3.11, 9.954], [10.35, 7.764, 11.824], [7.074, 5.351, 5.368], [8.817, 5.601, 8.939], [6.798, 1.475, 17.247], [9.993, 3.36, 6.131], [0.484, 5.022, 10.201], [2.623, 1.066, 11.042], [3.708, 4.437, 5.843], [0.579, 10.196, 9.777], [3.584, 1.677, 6.451], [10.291, 5.902, 15.18], [7.146, 3.866, 6.037], [2.599, 6.126, 14.622], [3.206, 8.888, 10.522], [8.456, 9.942, 9.909], [2.769, 7.799, 11.607], [5.812, 2.971, 5.806], [9.082, 2.167, 15.959], [1.074, 7.604, 23.318], [8.078, 7.604, 23.311], [4.578, 0.985, 21.84], [6.327, 3.65, 22.941], [8.077, 0.987, 21.842], [6.327, 5.12, 21.548], [9.829, 7.649, 21.355], [9.826, 3.65, 22.947], [7.099, 2.043, 13.244], [2.442, 8.125, 19.296], [4.477, 4.225, 16.45], [1.489, 6.648, 16.158], [6.328, 7.648, 21.355], [9.828, 5.121, 21.557], [0.148, 4.666, 13.428], [4.85, 7.292, 15.303], [5.832, 6.148, 17.653], [6.19, 5.61, 15.776], [8.078, 6.235, 21.838], [8.073, 4.798, 23.368], [3.046, 7.178, 17.642], [1.077, 6.237, 21.843], [9.759, 7.392, 19.2], [4.471, 6.714, 19.715], [0.623, 8.838, 18.631], [10.753, 9.91, 16.754], [2.988, 1.486, 18.942], [2.888, 4.039, 10.007], [10.777, 3.555, 18.264], [2.824, 2.401, 21.358], [2.826, 10.373, 21.557], [9.791, 2.105, 19.215], [5.236, 3.984, 19.204], [3.06, 9.893, 18.458], [1.075, 0.988, 21.844], [6.329, 2.398, 21.358], [6.42, 7.435, 19.134], [2.823, 7.652, 21.36], [4.55, 1.315, 12.668], [4.577, 6.236, 21.839], [8.047, 6.306, 19.688], [4.579, 7.602, 23.313], [9.463, 3.641, 12.304], [9.826, 10.372, 21.552], [4.578, 4.795, 23.366], [5.969, 8.983, 17.82], [6.328, 10.37, 21.551], [6.343, 2.41, 19.249], [8.175, 8.72, 19.063], [8.92, 9.391, 16.279], [1.076, 2.355, 23.318], [7.945, 1.179, 19.786], [7.768, 10.117, 17.672], [2.827, 3.649, 22.944], [1.098, 1.24, 19.701], [8.076, 10.046, 23.368], [1.074, 10.047, 23.369], [9.927, 6.797, 17.23], [1.089, 6.568, 19.737], [3.979, 5.166, 18.276], [2.826, 8.9, 22.945], [4.578, 10.044, 23.367], [1.077, 4.798, 23.371], [6.1, 10.776, 14.496], [8.077, 2.355, 23.317], [3.769, 2.058, 17.21], [4.576, 2.353, 23.312], [2.827, 5.122, 21.554], [9.826, 2.401, 21.361], [6.327, 8.898, 22.941], [9.826, 8.899, 22.941], [3.911, 10.544, 15.339], [8.001, 6.398, 15.786], [6.784, 0.726, 13.356], [4.771, 1.172, 19.717], [9.604, 11.026, 18.068], [5.44, 3.167, 13.099], [8.111, 3.265, 18.25], [3.887, 7.529, 12.769], [1.924, 5.02, 17.314], [2.59, 3.614, 18.942], [0.695, 1.135, 15.926], [4.766, 2.281, 15.06], [9.313, 6.356, 16.051], [4.3, 2.852, 16.252], [1.516, 4.042, 18.178], [7.032, 3.808, 15.806], [1.62, 8.613, 15.992], [10.422, 2.21, 15.549], [4.091, 8.974, 16.609], [4.882, 0.807, 14.887]]}, "notes_on_the_results": {"known_limit": "Where our DFT code holds a lanthanide's 4f shell in the core, it uses pslibrary's PAW files with an added f projector. That projector was set by agreement with VASP, so a repeat in VASP isn't wholly independent. "}, "run_times": ["melt and quench of 2 cells with the learned potential PET-MAD, 64 runs (164 atoms): 2,099 to 4,952 s each on 4 vCPUs (AMD EPYC, Intel Xeon).", "r²SCAN relaxation in our DFT code, 128 runs (164 atoms): 104 to 811 s each on 16 vCPUs (AMD EPYC, Intel Xeon).", "HSE06 single point in our DFT code, 4 runs (164 atoms): 453 to 1,046 s each on 16 vCPUs (AMD EPYC, Intel Xeon)."]}